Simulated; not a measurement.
{"formula": "ScVO4", "space_group": "Cmcm", "property": "lattice thermal conductivity", "of": {"temperature_K": 600}, "method": {"name": "the phonons' Boltzmann equation with three-phonon, four-phonon and isotope scattering, and wave-like tunnelling between branches, on forces from r²SCAN", "program": "The DFT code, phono3py 4.13 and FourPhonon 1.3, with our own scripts for the force constants", "known_error": "In our test of r²SCAN near 300 K on 44 crystals that are bonded in three dimensions, it lay typically 13% above single crystals' measured values and 50% above polycrystals', and one in ten was off by a factor of 2."}, "notes": ["The crystal is taken as perfectly ordered, and any mixing of its elements on one kind of site, as in a solid solution, would usually lower the conductivity, and greatly if their masses differ widely.", "The conductivity is a mean over directions, for the perfect lattice as it is at 0 K, whether or not that survives to this temperature.", "The force constants were fitted to the forces in 118 randomly displaced supercells, with Born charges found by perturbation theory with r²SCAN.", "The strongest bonds set the cubic forces' share, which says little of a loosely held atom.", "The carriers' medians are weighted by the heat that each mode carries, and that of the free path needn't be the product of the other two. These medians follow whichever modes still carry the heat, so more scattering can raise them.", "Branches are counted from the lowest at each wavevector.", "The phonons' mesh has 630 wavevectors, and a listed mode's share of the heat is that of all its equivalent wavevectors together. The modes nearest Γ also stand for the longer waves that the mesh misses, so their shares, and those of the lowest frequencies, depend on the mesh.", "Tunnelling between branches is in the conductivity, and is left out of the shares of the heat and of the medians.", "An element's sites are numbered in the order in which the structure lists them.", "Wavevectors q are in the reciprocal axes of the conventional cell.", "The remaining notes are on the crystal's structure and ground state.", "In our tests on thirteen oxides of pentavalent V, the gap in r²SCAN was from 13% narrower than the measured one to 30% wider, and more often wider."], "structure": {"cell": {"a": 5.682, "b": 8.43, "c": 6.518}, "sites": [["Sc", "4a", 0, 0, 0], ["V", "4c", 0, 0.3599, 0.25], ["O", "8f", 0, 0.2449, 0.0433], ["O", "8g", 0.24, 0.9752, 0.25]], "relaxed_in": "r²SCAN", "starting_structure": "a calculated one from the Open Quantum Materials Database"}, "values": {"conductivity_W_per_m_K": 5.0, "conductivity_by_axis_W_per_m_K": {"a": 6.0, "b": 3.7, "c": 5.2}, "isotopically_pure_conductivity_W_per_m_K": 5.0, "conductivity_in_100_nm_grains_W_per_m_K": 4.1, "conductivity_by_axis_within_one_100_nm_grain_W_per_m_K": {"a": 4.9, "b": 2.9, "c": 4.4}, "frequency_below_which_heat_is_carried_in_100_nm_grains_cm-1": {"50%": 102, "90%": 359}, "percent_of_heat_by_the_lowest_three_branches_in_100_nm_grains": 59, "lattice_thermal_diffusivity_mm2_per_s": 1.7, "isochoric_heat_capacity_MJ_per_m3_K": 2.88, "heat_carriers": {"median_free_path_nm": 12, "median_speed_km_per_s": 3.4, "median_lifetime_ps": 3.5, "percent_of_heat_capacity_that_carries_half_the_heat": 1.5}, "frequency_below_which_heat_is_carried_cm-1": {"50%": 88, "90%": 318}, "percent_of_heat_by_frequency_cm-1": {"0 to 100": 58, "100 to 200": 24, "200 to 300": 8, "300 to 400": 4, "400 to 500": 1, "500 to 600": 0, "600 to 700": 0, "700 to 800": 2, "over 800": 3}, "percent_of_heat_by_branch": {"1": 23, "2": 24, "3": 20, "4": 3, "5": 4, "6": 2, "7 to 36": 23}, "modes_that_carry_the_most_heat": [{"branch": 3, "at": "q = (1/9, 0, 0)", "equivalent_wavevectors": 2, "frequency_cm-1": 52, "speed_km_per_s": 7.8, "lifetime_ps": 15, "percent_of_heat": 2.6}, {"branch": 3, "at": "q = (1/9, 1/5, 0)", "equivalent_wavevectors": 4, "frequency_cm-1": 67, "speed_km_per_s": 6.9, "lifetime_ps": 8.0, "percent_of_heat": 2.3}, {"branch": 2, "at": "q = (1/9, 0, 1/7)", "equivalent_wavevectors": 4, "frequency_cm-1": 39, "speed_km_per_s": 3.8, "lifetime_ps": 26, "percent_of_heat": 2.2}, {"branch": 2, "at": "q = (1/9, 1/5, 1/7)", "equivalent_wavevectors": 8, "frequency_cm-1": 49, "speed_km_per_s": 3.8, "lifetime_ps": 12, "percent_of_heat": 1.9}, {"branch": 3, "at": "q = (0, 1/5, 0)", "equivalent_wavevectors": 2, "frequency_cm-1": 45, "speed_km_per_s": 5.6, "lifetime_ps": 15, "percent_of_heat": 1.9}, {"branch": 1, "at": "q = (1/9, 1/5, 0)", "equivalent_wavevectors": 4, "frequency_cm-1": 36, "speed_km_per_s": 3.5, "lifetime_ps": 24, "percent_of_heat": 1.7}, {"branch": 3, "at": "q = (1/9, 1/5, 1/7)", "equivalent_wavevectors": 8, "frequency_cm-1": 82, "speed_km_per_s": 6.0, "lifetime_ps": 3.8, "percent_of_heat": 1.5}, {"branch": 3, "at": "q = (0, 0, 1/7)", "equivalent_wavevectors": 2, "frequency_cm-1": 49, "speed_km_per_s": 6.2, "lifetime_ps": 10, "percent_of_heat": 1.4}], "heat_capacity_weighted_anharmonic_linewidth_percent_of_frequency": 3.3, "cubic_forces_at_classical_thermal_displacements_percent_of_harmonic": 20, "four_phonon_percent_of_heat_carrying_phonons_scattering": 14, "tunnelling_percent_of_conductivity": 10}, "ground_state": {"method": "r²SCAN", "program": "dft", "energy_above_hull_meV_per_atom": 13, "magnetic_order": "none"}, "notes_on_the_results": {"notes": ["The conductivity would be 17% higher without four-phonon scattering, and unchanged in the relaxation-time approximation.", "Our own correction for the longest sound waves, which phono3py's mesh samples poorly, gives 10% of the conductivity.", "The grains' walls are taken to scatter every phonon. The conductivity in grains includes 0.51 W/(m K) of tunnelling, which was calculated again with the walls' scattering added to the modes' widths. The values by axis within one grain include tunnelling.", "Tunnelling isn't calculated again for the mean values without four-phonon scattering and with one isotope of each element, but is held at 0.51 W/(m K).", "By the fitted force constants, the lowest optical mode at Γ is 142 cm⁻¹, with 50% of its kinetic energy on Sc and 48% on O (45% on O1); and the lowest mode of the waves that double the cell, at q = (1/2, 1/2, 0), is 78 cm⁻¹, moving the atoms mostly along b, with 39% of its kinetic energy on O (23% on O1 and 16% on O2), 32% on V and 29% on Sc. A mode can be low because its atoms are heavy, so these shares needn't show which atom is held most loosely.", "A separate calculation of its harmonic spectrum, by frozen waves, found no imaginary mode at its own wavevectors.", "The remaining notes are on the crystal's structure and ground state.", "The crystal lies 13 meV per atom above another structure of this formula, a measured one (COD 4501809) in space group I4_1/amd."]}, "run_times": {"this_property": ["Drawing of randomly displaced supercells: 3 s on 4 vCPUs (Intel Xeon).", "r²SCAN single point, 78 runs: from 12 s (36 atoms, 6 k-points) to 37 s (48 atoms, 2×2×2 k-mesh) on 4 vCPUs (AMD EPYC), summing to 29 min.", "r²SCAN single point, 44 runs: from 8 s (60 atoms, 2×2×2 k-mesh) to 20 s (60 atoms, 6 k-points) on 16 vCPUs, summing to 8.1 min.", "r²SCAN DFPT permittivity and Born charges with their ground state (12 atoms, 60 k-points, further k-points of its own for the field's response): 11 s on 16 vCPUs (AMD EPYC).", "phono3py and FourPhonon, phonon Boltzmann transport with three-phonon scattering and randomly sampled four-phonon processes, after a fit of force constants to given forces (12 atoms, 630 three-phonon q-points): 2.6 min on 16 vCPUs (Intel Xeon).", "Together these used 4.8 vCPU-hours."]}}